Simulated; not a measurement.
{"formula": "SnF2", "space_group": "P2_12_12_1", "property": "orbital make-up of the electronic states", "method": {"name": "r²SCAN, with Löwdin's projections of the states", "program": "our DFT code", "known_error": "In our tests on 61 crystals, our DFT code and VASP agreed within 0.05 eV on a centre and 1 point on a share nine times in ten, but another choice of orbitals often changes a share by 10 to 60% of itself, and typically moves a centre by 0.1 eV, or by 0.3 for an early metal's d and 0.7 for a metal's p."}, "notes": ["Our DFT code projects the states on free atoms' orbitals, made orthogonal by Löwdin's method, and our own script averages over energy, so counts and shares are approximate.", "A shell's centre is the mean energy of the middle 80% of its filled states, over all its element's atoms, and its marks are the means around their 10% and 90% points. Its count includes its share of the bonds, so a formally empty shell has one too.", "What a shell has below the lowest energy that is counted, as in the 2s bands of N, O and F, is left out, so its count can be short.", "Energies are from the valence-band top, and states are counted down to −12 eV, or −17 for Sn 5s. A shell may have gaps between its marks, so its centre is a mean and needn't be a level. Weight in a distant band can pull a mark far out, and the centre too.", "The shares of the highest filled and the lowest empty state are means over any states that are degenerate with them. Those within 0.3 eV can differ, since a flatter band nearby can outweigh that state.", "The rest of the states lies in shells that aren't named, such as most elements' outer s, or in no orbital, as between the atoms.", "These states are calculated without spin–orbit coupling, which would split Sn 5p.", "The remaining notes are on the crystal's structure and ground state.", "The gap of a halide in r²SCAN is typically 25 to 35% too narrow, by our tests."], "structure": {"cell": {"a": 4.939, "b": 5.167, "c": 8.584}, "sites": [["Sn", "4a", 0.2445, -0.0006, 0.3773], ["F", "4a", 0.0441, 0.6249, 0.4698], ["F", "4a", 0.1036, 0.2633, 0.7159]], "relaxed_in": "r²SCAN", "starting_structure": "a calculated one from the Materials Project"}, "values": {"filled_shells": {"Sn 5s": {"electrons_per_atom": 1.7, "centre_eV": -3.29, "lower_mark_eV": -7.8, "upper_mark_eV": -0.5}, "Sn 5p": {"electrons_per_atom": 0.9, "centre_eV": -3.42, "lower_mark_eV": -5.8, "upper_mark_eV": -0.6}, "F 2p": {"electrons_per_atom": 5.6, "centre_eV": -4.21, "lower_mark_eV": -6.3, "upper_mark_eV": -2.9}}, "shares_within_0.3_eV_of_the_valence_band_top_percent": {"Sn 5s": 50, "F 2p": 26, "Sn 5p": 23, "the rest": 1}, "shares_within_0.3_eV_of_the_conduction_band_bottom_percent": {"Sn 5p": 80, "F 2p": 7, "Sn 5s": 2, "the rest": 10}, "shares_of_the_highest_filled_state_percent": {"Sn 5s": 53, "Sn 5p": 23, "F 2p": 23, "the rest": 1}, "shares_of_the_lowest_empty_state_percent": {"Sn 5p": 81, "F 2p": 6, "Sn 5s": 2, "the rest": 11}}, "ground_state": {"method": "r²SCAN", "program": "our DFT code", "energy_above_hull_meV_per_atom": 0, "magnetic_order": "none"}, "run_times": {"this_property": ["Our DFT code, r²SCAN single point with density of states (12 atoms, 75 k-points, 847-point k-mesh for the density of states): 40 s on 16 vCPUs (Intel Xeon)."]}}